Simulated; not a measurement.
{"formula": "Sc4Rh2PdIn", "space_group": "R-3m", "property": "orbital make-up of the electronic states", "method": {"name": "r²SCAN, with Löwdin's projections of the states", "program": "our DFT code", "known_error": "In our tests on 61 crystals, our DFT code and VASP agreed within 0.05 eV on a centre and 1 point on a share nine times in ten, but another choice of orbitals often changes a share by 10 to 60% of itself, and typically moves a centre by 0.1 eV, or by 0.3 for an early metal's d and 0.7 for a metal's p."}, "notes": ["Our DFT code projects the states on free atoms' orbitals, made orthogonal by Löwdin's method, and our own script averages over energy, so counts and shares are approximate.", "A shell's centre is the mean energy of the middle 80% of its filled states, over all its element's atoms, and its marks are the means around their 10% and 90% points. Its count includes its share of the bonds, so a formally empty shell has one too.", "Energies are from the Fermi level, and states are counted down to −12 eV, or −17 for Sc 3d, In 5s and In 5p. A shell may have gaps between its marks, so its centre is a mean and needn't be a level. Weight in a distant band can pull a mark far out, and the centre too.", "Densities of states are of both spins, and are converged to about 5%, except beside narrow peaks and in dips. Those at the Fermi level are averaged over about 0.1 eV, so beside a steep edge they take in its tail.", "The rest of the states lies in shells that aren't named, such as most elements' outer s, or in no orbital, as between the atoms. Most metals' empty p shells aren't projected on, so their neighbours' counts and shares take in part of that weight.", "The d shell of Sc is wide enough to take in part of the neighbours' states, so its weight in the filled states and at the Fermi level can be too high.", "These states are calculated without spin–orbit coupling, which would split In 5p."], "values": {"filled_shells": {"Sc 3d": {"electrons_per_atom": 1.8, "centre_eV": -2.31, "lower_mark_eV": -4.4, "upper_mark_eV": -0.4}, "Rh 4d": {"electrons_per_atom": 8.4, "centre_eV": -2.59, "lower_mark_eV": -3.7, "upper_mark_eV": -1.6}, "Pd 4d": {"electrons_per_atom": 9.3, "centre_eV": -3.86, "lower_mark_eV": -4.4, "upper_mark_eV": -2.4}, "In 5s": {"electrons_per_atom": 1.3, "centre_eV": -6.25, "lower_mark_eV": -7.5, "upper_mark_eV": -2.0}, "In 5p": {"electrons_per_atom": 2.7, "centre_eV": -2.51, "lower_mark_eV": -4.5, "upper_mark_eV": -0.4}}, "states_at_the_fermi_level_per_eV_per_atom": 0.54, "mean_states_per_eV_per_atom_in_ranges_from_the_fermi_level": {"−1.5 to 0 eV": 0.5, "−0.3 to 0 eV": 0.56, "0 to 0.3 eV": 0.55, "0 to 1.5 eV": 0.97}, "shares_at_the_fermi_level_percent": {"Sc 3d": 44, "Rh 4d": 21, "In 5p": 11, "Pd 4d": 7, "In 5s": 1, "the rest": 15}, "states_at_the_fermi_level_per_eV_per_atom_of_its_element": {"Sc 3d": 0.48, "Rh 4d": 0.45, "Pd 4d": 0.29, "In 5s": 0.059, "In 5p": 0.48}}, "structure": {"cell": {"a": 4.687, "c": 23.091}, "sites": [["Sc", "6c", 0, 0, 0.1189], ["Sc", "6c", 0, 0, 0.3706], ["Rh", "6c", 0, 0, 0.2497], ["Pd", "3a", 0, 0, 0], ["In", "3b", 0, 0, 0.5]], "relaxed_in": "r²SCAN", "starting_structure": "a calculated one from the Alexandria database"}, "ground_state": {"method": "r²SCAN", "program": "our DFT code", "energy_above_hull_meV_per_atom": 88, "magnetic_order": "none"}, "notes_on_the_results": {"notes": ["Within 1.5 eV of the Fermi level the density of states, per eV and atom and averaged over about 0.1 eV, is highest (1.97) at the upper end of that range. Within 1.5 eV of the Fermi level it is lowest (0.34) at −1.20 eV."]}, "run_times": {"this_property": ["Our DFT code, r²SCAN single point with density of states (8 atoms, 9×9×9 k-mesh, 17×17×17 k-mesh for the density of states): 40 s on 16 vCPUs (Intel Xeon)."]}}